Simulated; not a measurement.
{"formula": "Y2Ni3RhGe4", "space_group": "P-4m2", "property": "orbital make-up of the electronic states", "method": {"name": "r²SCAN, with Löwdin's projections of the states", "program": "our DFT code", "known_error": "In our tests on 61 crystals, our DFT code and VASP agreed within 0.05 eV on a centre and 1 point on a share nine times in ten, but another choice of orbitals often changes a share by 10 to 60% of itself, and typically moves a centre by 0.1 eV, or by 0.3 for an early metal's d and 0.7 for a metal's p."}, "notes": ["Our DFT code projects the states on free atoms' orbitals, made orthogonal by Löwdin's method, and our own script averages over energy, so counts and shares are approximate.", "A shell's centre is the mean energy of the middle 80% of its filled states, over all its element's atoms, and its marks are the means around their 10% and 90% points. Its count includes its share of the bonds, so a formally empty shell has one too.", "Energies are from the Fermi level, and states are counted down to −12 eV, or −17 for Y 4d, Ge 4s and Ge 4p. A shell may have gaps between its marks, so its centre is a mean and needn't be a level. Weight in a distant band can pull a mark far out, and the centre too.", "Densities of states are of both spins, and are converged to about 5%, except beside narrow peaks and in dips. Those at the Fermi level are averaged over about 0.1 eV, so beside a steep edge they take in its tail.", "The rest of the states lies in shells that aren't named, such as most elements' outer s, or in no orbital, as between the atoms. Most metals' empty p shells aren't projected on, so their neighbours' counts and shares take in part of that weight.", "The d shell of Y is wide enough to take in part of the neighbours' states, so its weight in the filled states and at the Fermi level can be too high."], "caution": "The crystal's structure or ground state is in some doubt; see the notes after the results.", "structure": {"cell": {"a": 4.056, "c": 9.793}, "sites": [["Y", "2g", 0, 0.5, 0.2561], ["Ni", "1a", 0, 0, 0], ["Ni", "2g", 0, 0.5, 0.6237], ["Rh", "1b", 0.5, 0.5, 0], ["Ge", "1c", 0.5, 0.5, 0.5], ["Ge", "1d", 0, 0, 0.5], ["Ge", "2g", 0, 0.5, 0.8615]], "relaxed_in": "r²SCAN", "starting_structure": "a calculated one from the Alexandria database"}, "values": {"filled_shells": {"Y 4d": {"electrons_per_atom": 2.1, "centre_eV": -2.87, "lower_mark_eV": -8.4, "upper_mark_eV": -0.4}, "Ni 3d": {"electrons_per_atom": 8.9, "centre_eV": -2.32, "lower_mark_eV": -3.9, "upper_mark_eV": -1.2}, "Rh 4d": {"electrons_per_atom": 8.4, "centre_eV": -3.03, "lower_mark_eV": -4.9, "upper_mark_eV": -1.3}, "Ge 4s": {"electrons_per_atom": 1.4, "centre_eV": -9.35, "lower_mark_eV": -11.3, "upper_mark_eV": -4.7}, "Ge 4p": {"electrons_per_atom": 3.0, "centre_eV": -3.69, "lower_mark_eV": -6.6, "upper_mark_eV": -0.9}}, "states_at_the_fermi_level_per_eV_per_atom": 0.43, "mean_states_per_eV_per_atom_in_ranges_from_the_fermi_level": {"−1.5 to 0 eV": 0.6, "−0.3 to 0 eV": 0.43, "0 to 0.3 eV": 0.49, "0 to 1.5 eV": 0.41}, "shares_at_the_fermi_level_percent": {"Ni 3d": 27, "Y 4d": 26, "Ge 4p": 25, "Rh 4d": 12, "Ge 4s": 3, "the rest": 6}, "states_at_the_fermi_level_per_eV_per_atom_of_its_element": {"Y 4d": 0.57, "Ni 3d": 0.39, "Rh 4d": 0.53, "Ge 4s": 0.031, "Ge 4p": 0.27}}, "ground_state": {"method": "r²SCAN", "program": "our DFT code", "energy_above_hull_meV_per_atom": 7, "magnetic_order": "antiferromagnetic", "kind_of_order_is_decided_in_this_method": false}, "notes_on_the_results": {"notes": ["Within 1.5 eV of the Fermi level the density of states, per eV and atom and averaged over about 0.1 eV, is highest (1.05) at the lower end of that range. Within 1.5 eV of the Fermi level it is lowest (0.31) at +1.45 eV.", "The remaining notes are on the crystal's structure and ground state.", "The magnetic order is undecided, since the lowest states are too close to rank with confidence. DFT often gives a metal weak moments that the real one lacks, so this one's may not be real."]}, "run_times": {"this_property": ["Our DFT code, r²SCAN single point with density of states (20 atoms, 144 k-points, 1,008-point k-mesh for the density of states, spin-polarised): 4.5 min on 16 vCPUs (AMD EPYC)."]}}